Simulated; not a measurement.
{"formula": "Ba5(PO4)3Br", "space_group": "P6_3/m", "property": "band gap under pressure", "method": {"name": "r²SCAN, from cells of slightly less and more volume with the shape and atoms relaxed, at 0 K", "program": "dft", "known_error": "In our tests of r²SCAN on nine mostly stiff crystals without moments, the gap's dE/d ln V was on average 1.0 eV from the measured one and its dE/dP 7 meV per GPa, though a soft crystal's error per GPa can be many times that."}, "notes": ["The remaining notes are on the crystal's structure and ground state.", "The gap in r²SCAN is typically 20 to 30% too narrow, by our tests."], "structure": {"cell": {"a": 10.384, "c": 7.681}, "sites": [["Ba", "4f", "1/3", "2/3", 0.0017], ["Ba", "6h", 0.0147, 0.2678, 0.25], ["P", "6h", 0.4096, 0.3703, 0.25], ["O", "6h", 0.131, 0.653, 0.25], ["O", "6h", 0.5397, 0.1221, 0.25], ["O", "12i", 0.0892, 0.3598, 0.5862], ["Br", "2b", 0, 0, 0]], "relaxed_in": "r²SCAN", "starting_structure": "a measured one from the Crystallography Open Database"}, "values": {"gap_slope_with_pressure_meV_per_GPa": 64.0, "gap_slope_with_log_volume_eV": -4.09, "least_direct_gap_slope_with_log_volume_eV": -4.28, "hydrostatic_bulk_modulus_GPa": 64.0}, "ground_state": {"method": "r²SCAN", "program": "dft", "energy_above_hull_meV_per_atom": 0, "band_gap_eV": 5.81, "magnetic_order": "none"}, "notes_on_the_results": {"notes": ["With 2% less and more volume (steps of 0.02 in ln V), and the shape and atoms relaxed, the pressure changes by +1.35 and −1.21 GPa, which is a bulk modulus of 64.0 GPa. Each 1% of volume changes a by 0.40% and c by 0.20%.", "The r²SCAN gap changes by +78 meV when squeezed and by −85 meV when stretched, so dE/d ln V is −4.09 eV and dE/dP is 64.0 meV per GPa.", "The least direct gap changes by +82 meV when squeezed and by −89 meV when stretched, so its dE/d ln V is −4.28 eV and its dE/dP is 66.9 meV per GPa."]}, "run_times": {"this_property": ["r²SCAN relaxation in a fixed cell, 5 runs (42 atoms, 80 k-points): from 18 s (1 step) to 41 s (5 steps) on 16 vCPUs (AMD EPYC), summing to 2.5 min.", "r²SCAN single point with band energies, 3 runs (42 atoms, 3×3×3 k-mesh, bands at 21 k-points): 19 to 20 s each on 16 vCPUs (AMD EPYC), summing to 58 s.", "Together these used 56 vCPU-minutes."]}}